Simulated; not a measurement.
{"title": "Infrared bands before and after a step. Co-reactant's ligand exchange, on α-cristobalite SiO₂(101) with 4.9 single silanols per nm²: first HfI₄ binds at O–H and loses I as HI; and in this step H₂S replaces the grafted group's I with SH, releasing HI", "sort": "co-reactant's ligand exchange", "process": "Steps of this sort occur in a co-reactant's half-cycle of atomic layer deposition. These molecules and this surface are one of many combinations that were calculated for comparison, and need not be a working process.", "equation": "O–HfI₃* + H₂S → O–HfI₂(SH)* + HI", "notation": "A star marks what is bound to the surface. The atoms before a grafted atom count the surface's hydrogens that its ligands have taken, and it may be bonded to more.", "surface": "α-cristobalite SiO₂(101) with 4.9 single silanols per nm², carrying the product of O–H* + HfI₄ → O–HfI₃* + HI. Its Hf atom is bonded to one O and one OH of the face's own", "molecules": ["HfI₄, hafnium tetraiodide", "H₂S, hydrogen sulfide", "HI, hydrogen iodide"], "series": [{"series": "on α-cristobalite SiO₂(101) with 4.9 single silanols per nm²: first MI₄ binds at O–H and loses I as HI; and in this step H₂S replaces the grafted group's I with SH, releasing HI", "what_changes": "the central atom M", "here": "Hf"}, {"series": "on α-cristobalite SiO₂(101) with 4.9 single silanols per nm²: first HfL₄ binds at O–H and loses L as HL; and in this step H₂S replaces the grafted group's L with SH, releasing HL", "what_changes": "the ligand L", "here": "I"}, {"series": "on α-cristobalite SiO₂(101) with 4.9 single silanols per nm²: first HfI₄ binds at O–H and loses I as HI; and in this step HY replaces the grafted group's I with Y, releasing HI", "what_changes": "the molecule HY", "here": "H₂S"}], "method": {"structures": "The slab was cut from the bulk crystal, with two sheets of tetrahedra. Its lowest layers are held at the bulk's places, and their cut bonds are capped with H. Its top was annealed with the learned potential PET-MAD-S 1.6, and r²SCAN+rVV10 then chose among several forms. The cell has r²SCAN+rVV10's own lattice constants. A learned potential (or in a few steps a rule) proposed the step's product, and r²SCAN+rVV10 in our DFT code relaxed it and the surface before the step. Lower forms may exist. The periodic cell is 12.86 by 12.86 Å at 99°, with about 10 Å of vacuum along z. For this record each method relaxed all but the 40 held atoms again, in that same cell, by our quasi-Newton optimiser on VASP's forces, to 0.015 eV/Å unless a doubt says otherwise.", "dft": "Plane-wave PAW DFT in VASP 6.6.1, with a cutoff of 520 eV, the Γ point alone, Gaussian smearing of 0.01 eV, a dipole correction, and no spin unless a note says so. A value is r²SCAN+rVV10's unless it names another method.", "vibrations": "Each method's force constants are from central differences of its forces, at ±0.03 Å, or ±0.015 Å for an H on C, N, O, F or another H. Only the atoms whose positions are listed move: the added and the reacting groups, some other groups whose bond to H the step stretches, shortens or turns, and some of the atoms that hold them. The others are held in place, and atoms that a translation of the slab relates share their constants.", "bands": "A band gathers nearby modes with one assignment, and gives their summed intensity and their mean wavenumber, weighted by the intensities of r²SCAN+rVV10's modes. Another method's modes, and those with every moving H replaced by D, are matched by overlap, and left out where that is poor. Modes under 300 cm⁻¹ aren't given, nor the slab's own, nor most that are dark because like groups move out of phase. A band's coupling is the kinetic energy that the held neighbours would have as free masses, as a share of its own. It's stated from 4%, where the band is less sure, and the band is left out from 8%, or from 30% for a ligand's own motion. Some that are given still lie among the slab's own phonons, and would mix with them.", "assignments": "Our code makes the assignments, by each bond's share of the potential energy and the bends' kinetic energies. Shares are rough for bends, and for bonds in a ring or a bridge, so a name with a share under half is unsure too. “On” lists a group's bonded neighbours, and a dash says nothing of a bond's order. A skeletal bend changes the directions of the named atom's bonds to heavy atoms. Its share is scaled down above 1100 cm⁻¹, where such motion is mostly recoil. A group is called hydrogen-bonded if its H points towards a C, N, O or F within 2.2 Å, and weakly so within 2.6 Å. Those limits are 2.3 and 2.9 Å for a heavier chalcogen or halogen, and 1.8 and 2.05 Å for a hydride. A force constant is the Cartesian one between the bond's two atoms, along the bond, and not a valence one.", "intensities": "An intensity is the usual double-harmonic one, per mole of cells, for only the named directions of the field. The normal one is from the slope of the whole cell's dipole, so it includes the slab's screening, and is that for a field in the vacuum. That slope is found from the forces in fields of ±0.1 V/Å in PBEsol, and otherwise from the displacements. The in-plane one sums both directions, from PBEsol's Born charges by perturbation theory, with no dipole correction. These are rough on so few k-points, and what their sum misses zero by is taken off the slab's own heavy atoms. ", "anharmonicity": "“With anharmonicity” is an estimate for stretches of H, which takes each bond as a Morse oscillator whose exponent is from DFT's forces at ±0.06 Å, with one exponent for all of a carbon's H. It's rough for hydrogen-bonded groups."}, "known_errors": ["Against 27 measured bands of groups on oxides and nitrides, mostly as powders or films, r²SCAN+rVV10's wavenumbers (with anharmonicity for stretches of H, and otherwise harmonic) are a median 1.5% off, or 27 cm⁻¹, with 11 too high. 25 are within 6%, and the worst is 9% off. Of 24 differences of 20 cm⁻¹ or more between like bands, 19 have the right sign, and their median error is 60%. 2 more measured bands couldn't be matched with a calculated one. 1 hadn't finished, and couldn't turn the verdict. That missed our marks, which were a median of 2.5%, nine in ten within 6%, four signs in five, and differences to 50%.", "Intensities weren't checked on surfaces. In 21 measured bands of 8 small gases, r²SCAN+rVV10's are a median 18% off, and lie between 0.7 and 1.6 times the measured ones, which are themselves unsure by 10 to 20%.", "The former's intensities of over 10 km/mol changed by a median of under 1% (at most 87%).", "The former's intensities of over 10 km/mol changed by a median 3% (at most 25%).", "Wavenumbers are unscaled, and are for this one structure at rest, with its periodic images moving in phase. Overtones, Fermi resonances, line widths, temperature, other conformers and sites, and coupling to groups that are held are all left out."], "before_the_step": {"moving_atoms": "HfSi₄H₃O₄I₃", "modes_given": "11 of 45", "bands": [{"assignment": "O–H stretch of weakly hydrogen-bonded OH on Si", "at": "O107", "modes": 1, "harmonic_per_cm": {"r²SCAN+rVV10": 3782, "rev-vdW-DF2": 3645, "PBEsol": 3620}, "with_anharmonicity_per_cm": 3590, "harmonic_with_D_per_cm": 2755, "bond_Å": {"r²SCAN+rVV10": 0.963, "rev-vdW-DF2": 0.974, "PBEsol": 0.977}, "force_constant_eV_per_Å2": 49.4, "hydrogen_bond": "2.49 Å from H to O"}, {"assignment": "O–H stretch of weakly hydrogen-bonded OH on Si", "at": "O106", "modes": 1, "harmonic_per_cm": {"r²SCAN+rVV10": 3617, "rev-vdW-DF2": 3459, "PBEsol": 3420}, "with_anharmonicity_per_cm": 3393, "harmonic_with_D_per_cm": 2635, "bond_Å": {"r²SCAN+rVV10": 0.969, "rev-vdW-DF2": 0.982, "PBEsol": 0.986}, "force_constant_eV_per_Å2": 44.8, "hydrogen_bond": "2.60 Å from H to I"}, {"assignment": "O–H stretch of hydrogen-bonded OH on Hf and Si", "at": "O105", "modes": 1, "harmonic_per_cm": {"r²SCAN+rVV10": 3491, "rev-vdW-DF2": 3341, "PBEsol": 3184}, "with_anharmonicity_per_cm": 3273, "harmonic_with_D_per_cm": 2543, "normal_intensity_km_per_mol": {"r²SCAN+rVV10": 2.0, "rev-vdW-DF2": 2.7, "PBEsol": 8.8}, "bond_Å": {"r²SCAN+rVV10": 0.98, "rev-vdW-DF2": 0.992, "PBEsol": 1.002}, "force_constant_eV_per_Å2": 41.9, "hydrogen_bond": "2.10 Å from H to O"}, {"assignment": "bend of OH on Hf and Si", "at": "O105", "modes": 1, "harmonic_per_cm": {"r²SCAN+rVV10": 1148, "rev-vdW-DF2": 1130, "PBEsol": 1166}, "harmonic_with_D_per_cm": 872, "normal_intensity_km_per_mol": {"r²SCAN+rVV10": 100, "rev-vdW-DF2": 82, "PBEsol": 75}, "in_plane_intensity_km_per_mol": {"PBEsol": 88}}, {"assignment": "Si–O stretch of O on Hf and Si", "at": "O98", "share_percent": 51, "mixed_with": "Hf–O stretch of O on Hf and Si (27%)", "modes": 1, "harmonic_per_cm": {"r²SCAN+rVV10": 1018, "rev-vdW-DF2": 988, "PBEsol": 995}, "harmonic_with_D_per_cm": 1019, "in_plane_intensity_km_per_mol": {"PBEsol": 220}, "bond_Å": {"r²SCAN+rVV10": 1.622, "rev-vdW-DF2": 1.633, "PBEsol": 1.632}, "force_constant_eV_per_Å2": 22.3}, {"assignment": "Si–O stretch of OH on Si", "at": "O106 O107", "share_percent": 77, "mixed_with": "motion of the slab's own bonds (17%)", "modes": 2, "harmonic_per_cm": {"r²SCAN+rVV10": 975, "rev-vdW-DF2": 947, "PBEsol": 957}, "range_per_cm": [958, 987], "by_field_per_cm": {"normal": 959, "in_plane": 976}, "harmonic_with_D_per_cm": 952, "bond_Å": {"r²SCAN+rVV10": 1.616, "rev-vdW-DF2": 1.629, "PBEsol": 1.625}, "force_constant_eV_per_Å2": 28.4}, {"assignment": "bend of OH on Si", "at": "O106 O107", "share_percent": 72, "modes": 2, "harmonic_per_cm": {"r²SCAN+rVV10": 877, "rev-vdW-DF2": 868, "PBEsol": 878}, "range_per_cm": [873, 879]}, {"assignment": "Si–O stretch of OH on Hf and Si", "at": "O105", "coupling_percent": 5, "modes": 1, "harmonic_per_cm": {"r²SCAN+rVV10": 817, "rev-vdW-DF2": 789, "PBEsol": 797}, "harmonic_with_D_per_cm": 803, "normal_intensity_km_per_mol": {"r²SCAN+rVV10": 49, "rev-vdW-DF2": 48, "PBEsol": 47}, "in_plane_intensity_km_per_mol": {"PBEsol": 290}, "bond_Å": {"r²SCAN+rVV10": 1.679, "rev-vdW-DF2": 1.692, "PBEsol": 1.689}, "force_constant_eV_per_Å2": 18.0}, {"assignment": "torsion of OH on Si", "at": "O106", "modes": 1, "harmonic_per_cm": {"r²SCAN+rVV10": 458, "rev-vdW-DF2": 449, "PBEsol": 477}, "harmonic_with_D_per_cm": 328, "normal_intensity_km_per_mol": {"r²SCAN+rVV10": 0.1, "rev-vdW-DF2": 0.0, "PBEsol": 0.3}}], "strongest_left_out_for_their_coupling": ["torsion of OH on Si", "bend of OH on Hf and Si", "skeletal bend at Hf on three I and two O", "Hf–O stretch of OH on Hf and Si"], "agreement": "rev-vdW-DF2's wavenumbers lie a mean 2.9% below r²SCAN+rVV10's, and it agrees on the order of 9 of 9 pairs of bands 20 to 200 cm⁻¹ apart. PBEsol's wavenumbers lie a mean 2.1% below r²SCAN+rVV10's, and it agrees on the order of 9 of 9 pairs of bands 20 to 200 cm⁻¹ apart."}, "after_the_step": {"moving_atoms": "HfSi₄H₄SO₄I₂", "modes_given": "13 of 48", "bands": [{"assignment": "O–H stretch of OH on Si", "at": "O107", "modes": 1, "harmonic_per_cm": {"r²SCAN+rVV10": 3803, "rev-vdW-DF2": 3663, "PBEsol": 3619}, "with_anharmonicity_per_cm": 3613, "harmonic_with_D_per_cm": 2770, "bond_Å": {"r²SCAN+rVV10": 0.962, "rev-vdW-DF2": 0.973, "PBEsol": 0.977}, "force_constant_eV_per_Å2": 49.8}, {"assignment": "O–H stretch of weakly hydrogen-bonded OH on Hf and Si", "at": "O105", "modes": 1, "harmonic_per_cm": {"r²SCAN+rVV10": 3600, "rev-vdW-DF2": 3461, "PBEsol": 3333}, "with_anharmonicity_per_cm": 3400, "harmonic_with_D_per_cm": 2621, "normal_intensity_km_per_mol": {"r²SCAN+rVV10": 0.9, "rev-vdW-DF2": 0.3, "PBEsol": 1.5}, "bond_Å": {"r²SCAN+rVV10": 0.975, "rev-vdW-DF2": 0.986, "PBEsol": 0.995}, "force_constant_eV_per_Å2": 44.2, "hydrogen_bond": "2.38 Å from H to O"}, {"assignment": "O–H stretch of hydrogen-bonded OH on Si", "at": "O106", "modes": 1, "harmonic_per_cm": {"r²SCAN+rVV10": 3424, "rev-vdW-DF2": 3277, "PBEsol": 3193}, "with_anharmonicity_per_cm": 3169, "harmonic_with_D_per_cm": 2496, "bond_Å": {"r²SCAN+rVV10": 0.979, "rev-vdW-DF2": 0.992, "PBEsol": 0.998}, "force_constant_eV_per_Å2": 40.5, "hydrogen_bond": "2.23 Å from H to S"}, {"assignment": "S–H stretch of SH on Hf", "at": "S116", "modes": 1, "harmonic_per_cm": {"r²SCAN+rVV10": 2652, "rev-vdW-DF2": 2549, "PBEsol": 2564}, "with_anharmonicity_per_cm": 2544, "harmonic_with_D_per_cm": 1903, "normal_intensity_km_per_mol": {"r²SCAN+rVV10": 0.1, "rev-vdW-DF2": 0.3, "PBEsol": 0.1}, "in_plane_intensity_km_per_mol": {"PBEsol": 0.0}, "bond_Å": {"r²SCAN+rVV10": 1.344, "rev-vdW-DF2": 1.358, "PBEsol": 1.36}, "force_constant_eV_per_Å2": 24.7}, {"assignment": "bend of OH on Hf and Si", "at": "O105", "modes": 1, "harmonic_per_cm": {"r²SCAN+rVV10": 1088, "rev-vdW-DF2": 1067, "PBEsol": 1100}}, {"assignment": "Si–O stretch of O on Hf and Si", "at": "O98", "share_percent": 50, "mixed_with": "Hf–O stretch of O on Hf and Si (25%)", "modes": 1, "harmonic_per_cm": {"r²SCAN+rVV10": 1025, "rev-vdW-DF2": 996, "PBEsol": 1007}, "harmonic_with_D_per_cm": 1027, "bond_Å": {"r²SCAN+rVV10": 1.619, "rev-vdW-DF2": 1.63, "PBEsol": 1.628}, "force_constant_eV_per_Å2": 23.0}, {"assignment": "bend of OH on Si", "at": "O106", "share_percent": 57, "mixed_with": "Si–O stretch of OH on Si (23%)", "modes": 1, "harmonic_per_cm": {"r²SCAN+rVV10": 1003, "rev-vdW-DF2": 991, "PBEsol": 1001}}, {"assignment": "Si–O stretch of OH on Si", "at": "O107", "share_percent": 78, "mixed_with": "motion of the slab's own bonds (17%)", "modes": 1, "harmonic_per_cm": {"r²SCAN+rVV10": 985, "rev-vdW-DF2": 957, "PBEsol": 974}, "harmonic_with_D_per_cm": 962, "bond_Å": {"r²SCAN+rVV10": 1.612, "rev-vdW-DF2": 1.625, "PBEsol": 1.619}, "force_constant_eV_per_Å2": 29.6}, {"assignment": "Si–O stretch of OH on Si", "at": "O106", "share_percent": 66, "mixed_with": "motion of the slab's own bonds (16%); bend of OH on Si (15%)", "modes": 1, "harmonic_per_cm": {"r²SCAN+rVV10": 947, "rev-vdW-DF2": 918, "PBEsol": 933}, "harmonic_with_D_per_cm": 956, "bond_Å": {"r²SCAN+rVV10": 1.614, "rev-vdW-DF2": 1.628, "PBEsol": 1.624}, "force_constant_eV_per_Å2": 28.2}, {"assignment": "bend of OH on Si", "at": "O107", "share_percent": 72, "modes": 1, "harmonic_per_cm": {"r²SCAN+rVV10": 866, "rev-vdW-DF2": 851, "PBEsol": 867}}, {"assignment": "Si–O stretch of OH on Hf and Si", "at": "O105", "modes": 1, "harmonic_per_cm": {"r²SCAN+rVV10": 812, "rev-vdW-DF2": 783, "PBEsol": 794}, "harmonic_with_D_per_cm": 791, "bond_Å": {"r²SCAN+rVV10": 1.68, "rev-vdW-DF2": 1.693, "PBEsol": 1.689}, "force_constant_eV_per_Å2": 18.0}, {"assignment": "bend of SH on Hf", "at": "S116", "modes": 1, "harmonic_per_cm": {"r²SCAN+rVV10": 616, "rev-vdW-DF2": 593, "PBEsol": 576}, "harmonic_with_D_per_cm": 447, "normal_intensity_km_per_mol": {"r²SCAN+rVV10": 0.9, "rev-vdW-DF2": 0.9, "PBEsol": 0.0}}, {"assignment": "Hf–S stretch of SH on Hf", "at": "S116", "share_percent": 65, "mixed_with": "torsion of SH on Hf (22%)", "coupling_percent": 8, "modes": 1, "harmonic_per_cm": {"r²SCAN+rVV10": 337, "rev-vdW-DF2": 329, "PBEsol": 331}, "harmonic_with_D_per_cm": 326, "normal_intensity_km_per_mol": {"r²SCAN+rVV10": 0.3, "rev-vdW-DF2": 0.2, "PBEsol": 0.7}, "bond_Å": {"r²SCAN+rVV10": 2.467, "rev-vdW-DF2": 2.474, "PBEsol": 2.459}, "force_constant_eV_per_Å2": 9.9}], "strongest_left_out_for_their_coupling": ["torsion of OH on Si", "bend of OH on Hf and Si", "Hf–O stretch of OH on Hf and Si", "torsion of SH on Hf"], "agreement": "rev-vdW-DF2's wavenumbers lie a mean 3.0% below r²SCAN+rVV10's, and it agrees on the order of 19 of 19 pairs of bands 20 to 200 cm⁻¹ apart. PBEsol's wavenumbers lie a mean 2.8% below r²SCAN+rVV10's, and it agrees on the order of 19 of 19 pairs of bands 20 to 200 cm⁻¹ apart."}, "difference_spectrum": {"about": "r²SCAN+rVV10's harmonic spectrum of the moving groups alone, after the step less before, for a field along the normal, with Gaussian lines 20 cm⁻¹ wide at half height. These are its largest peaks above 1060 cm⁻¹ that come from the bands given, each as the km/mol of one line of the same height. A band that only shifts makes a loss beside a gain, though one of the two can be too low or too weak to be listed. Gases aren't included. Nor are any groups that were held, whose intensities can change by as much or more, as an adsorbate screens or turns them.", "peaks": [{"per_cm": 3803, "mostly": "O–H stretch of OH on Si"}, {"per_cm": 3780, "mostly": "O–H stretch of weakly hydrogen-bonded OH on Si"}, {"per_cm": 3617, "mostly": "O–H stretch of weakly hydrogen-bonded OH on Si"}, {"per_cm": 3491, "loss": 2.0, "mostly": "O–H stretch of hydrogen-bonded OH on Hf and Si"}, {"per_cm": 3424, "mostly": "O–H stretch of hydrogen-bonded OH on Si"}, {"per_cm": 1148, "loss": 100, "mostly": "bend of OH on Hf and Si"}, {"per_cm": 1088, "mostly": "bend of OH on Hf and Si"}], "held_groups": "By PBEsol's forces in fields of ±0.1 V/Å, and with each bond as a local mode, the held bonds' stretches' summed normal intensity goes from 253 to 242 km/mol for 4 O–H."}, "run_times": ["r²SCAN+rVV10 relaxation in VASP, after a rough warm-up in PBEsol, 2 runs (115 to 116 atoms): 1,368 to 1,600 s each on 32 vCPUs (AMD EPYC, Intel Xeon).", "r²SCAN+rVV10 force constants and dipole derivatives by finite differences in VASP, after a rough warm-up in PBEsol, 15 runs (115 to 116 atoms): 1,184 to 6,127 s each on 32 vCPUs (AMD EPYC, Intel Xeon).", "rev-vdW-DF2 relaxation in VASP, after a rough warm-up in PBEsol, 2 runs (115 to 116 atoms): 896 to 1,954 s each on 16 vCPUs (AMD EPYC, Intel Xeon).", "rev-vdW-DF2 force constants and dipole derivatives by finite differences in VASP, after a rough warm-up in PBEsol, 13 runs (115 to 116 atoms): 1,065 to 8,888 s each on 16 vCPUs (AMD EPYC, Intel Xeon).", "PBEsol relaxation in VASP, after a rough warm-up in PBEsol, 2 runs (115 to 116 atoms): 825 to 1,574 s each on 16 vCPUs (AMD EPYC).", "PBEsol force constants and dipole derivatives by finite differences in VASP, after a rough warm-up in PBEsol, 13 runs (115 to 116 atoms): 644 to 5,530 s each on 16 vCPUs (AMD EPYC, Intel Xeon).", "PBEsol Born charges by perturbation theory in VASP, after a rough warm-up in PBEsol, 2 runs (115 to 116 atoms): 4,382 to 5,057 s each on 16 vCPUs (AMD EPYC).", "PBEsol forces in two fields along the normal in VASP, after a rough warm-up in PBEsol, 2 runs (115 to 116 atoms): 469 to 497 s each on 16 vCPUs (AMD EPYC)."]}